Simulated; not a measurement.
{"formula": "Pb2TiO4", "space_group": "Pnma", "property": "orbital make-up of the electronic states", "method": {"name": "r²SCAN, with Löwdin's projections of the states", "program": "our DFT code", "known_error": "In our tests on 61 crystals, our DFT code and VASP agreed within 0.05 eV on a centre and 1 point on a share nine times in ten, but another choice of orbitals often changes a share by 10 to 60% of itself, and typically moves a centre by 0.1 eV, or by 0.3 for an early metal's d and 0.7 for a metal's p."}, "notes": ["Our DFT code projects the states on free atoms' orbitals, made orthogonal by Löwdin's method, and our own script averages over energy, so counts and shares are approximate.", "A shell's centre is the mean energy of the middle 80% of its filled states, over all its element's atoms, and its marks are the means around their 10% and 90% points. Its count includes its share of the bonds, so a formally empty shell has one too.", "What a shell has below the lowest energy that is counted, as in the 2s bands of N, O and F, is left out, so its count can be short.", "Energies are from the valence-band top, and states are counted down to −12 eV, or −17 for Pb 6s. A shell may have gaps between its marks, so its centre is a mean and needn't be a level. Weight in a distant band can pull a mark far out, and the centre too.", "The shares of the highest filled and the lowest empty state are means over any states that are degenerate with them. Those within 0.3 eV can differ, since a flatter band nearby can outweigh that state.", "The rest of the states lies in shells that aren't named, such as most elements' outer s, or in no orbital, as between the atoms. Most metals' empty p shells aren't projected on, so their neighbours' counts and shares take in part of that weight.", "These states are calculated without spin–orbit coupling, which would split Pb 6p.", "The remaining notes are on the crystal's structure and ground state.", "The gap in r²SCAN is typically 20 to 30% too narrow, by our tests.", "With spin–orbit coupling a gap in r²SCAN is usually too narrow, so it needn't be nearer the real one than the gap without."], "caution": "The crystal's structure or ground state is in some doubt; see the notes after the results.", "values": {"filled_shells": {"Pb 6s": {"electrons_per_atom": 1.9, "centre_eV": -5.78, "lower_mark_eV": -7.3, "upper_mark_eV": -0.6}, "Pb 6p": {"electrons_per_atom": 0.9, "centre_eV": -3.26, "lower_mark_eV": -4.4, "upper_mark_eV": -2.0}, "Ti 3d": {"electrons_per_atom": 2.1, "centre_eV": -2.91, "lower_mark_eV": -4.7, "upper_mark_eV": -1.0}, "O 2p": {"electrons_per_atom": 4.9, "centre_eV": -2.51, "lower_mark_eV": -4.4, "upper_mark_eV": -1.0}}, "shares_within_0.3_eV_of_the_valence_band_top_percent": {"O 2p": 67, "Pb 6s": 25, "Ti 3d": 4, "Pb 6p": 2, "the rest": 3}, "shares_within_0.3_eV_of_the_conduction_band_bottom_percent": {"Pb 6p": 66, "O 2p": 11, "Ti 3d": 8, "Pb 6s": 2, "the rest": 13}, "shares_of_the_highest_filled_state_percent": {"O 2p": 68, "Pb 6s": 26, "Ti 3d": 3, "Pb 6p": 2, "the rest": 2}, "shares_of_the_lowest_empty_state_percent": {"Pb 6p": 66, "O 2p": 9, "Ti 3d": 6, "Pb 6s": 2, "the rest": 17}}, "structure": {"cell": {"a": 11.866, "b": 7.437, "c": 5.643}, "sites": [["Pb", "4a", 0, 0, 0], ["Pb", "4c", 0.2194, 0.25, 0.4924], ["Ti", "4c", 0.4015, 0.25, 0.9314], ["O", "4c", 0.0416, 0.25, 0.708], ["O", "4c", 0.4111, 0.25, 0.2548], ["O", "8d", 0.1672, 0.5589, 0.2909]], "relaxed_in": "r²SCAN", "starting_structure": "a calculated one from the Alexandria database"}, "ground_state": {"method": "r²SCAN", "program": "our DFT code", "energy_above_hull_meV_per_atom": 104, "magnetic_order": "none"}, "notes_on_the_results": {"notes": ["The remaining notes are on the crystal's structure and ground state.", "Another structure of this formula, one built by analogy in space group P4_2/mbc, lies 84 meV per atom below the crystal."]}, "run_times": {"this_property": ["Our DFT code, r²SCAN single point with density of states (28 atoms, 60 k-points, 400-point k-mesh for the density of states): 52 s on 16 vCPUs (AMD EPYC)."]}}